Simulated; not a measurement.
{"formula": "MnFeP4O12", "space_group": "C2/c", "property": "altermagnetism and spin splitting", "method": {"name": "r²SCAN+U (U = 1.7 eV on Mn and 2.5 eV on Fe)", "program": "dft", "known_error": "Its classing of a given order agreed with a second analysis for all 137 antiferromagnets in our tests, so it is as sure as the calculated order and structure."}, "notes": ["The remaining notes are on the crystal's structure and ground state.", "In our tests on oxides, the gap in r²SCAN with a U missed measured ones by 0.5 eV on average, and was about as often too wide as too narrow.", "r²SCAN+U can choose the wrong magnetic order, or give one to a crystal that really has none."], "structure": {"cell": {"a": 12.066, "b": 8.459, "c": 10.008, "beta": 119.17}, "sites": [["Mn", "4e", 0, 0.5479, 0.25], ["Fe", "4c", 0.25, 0.25, 0], ["P", "8f", 0.0086, 0.232, 0.476], ["P", "8f", 0.194, 0.0043, 0.6977], ["O", "8f", 0.0393, 0.3722, 0.4135], ["O", "8f", 0.0471, 0.2538, 0.9193], ["O", "8f", 0.0826, 0.1183, 0.163], ["O", "8f", 0.1342, 0.1271, 0.5594], ["O", "8f", 0.2031, 0.4207, 0.8183], ["O", "8f", 0.2285, 0.0808, 0.8453]], "relaxed_in": "r²SCAN+U (U = 1.7 eV on Mn and 2.5 eV on Fe)", "starting_structure": "a guess, made by putting other elements into another crystal's structure, and relaxing or resizing it with learned potentials"}, "values": {"is_altermagnet": false, "largest_spin_moment_within_a_sphere_μB": 4.23, "best_other_order_less_best_altermagnet_meV_per_magnetic_atom": -2.9}, "ground_state": {"method": "r²SCAN+U", "program": "dft", "energy_above_hull_meV_per_atom": 0, "magnetic_order": "antiferromagnetic"}, "notes_on_the_results": {"notes": ["In the calculated order, spins are parallel out to 3.31 Å, and opposed in all of the Mn–Mn pairs at 5.07 Å and in all of the Fe–Mn pairs at 5.39 Å. The real crystal's pattern can be another.", "It isn't an altermagnet, since a translation takes one spin's atoms to the other's, which makes the two spins' bands the same at every k-point. Of the orders that were searched, the best altermagnet lies 2.9 meV per Mn or Fe atom higher. That compares the best order of each sort on the structure and k-points of the search's rougher runs, and so leaves out what each gains by relaxing."]}}